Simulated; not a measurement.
{"material": "Fd-3m HfMo₂(111) on Pm-3m YbHg(111)", "family": "joints between two conductors", "design": {"substrate": "YbHg", "film": "HfMo2", "fit": 1}, "method": "One abrupt interface between two stoichiometric slabs in vacuum, at 0 K, with the film strained to the substrate. Indices are on the axes of each space group's standard setting. Each crystal was relaxed beforehand in r²SCAN+rVV10 in VASP. The learned potential PET-MAD ranked its faces and endings, and with D3 chose the arrangement, and but for magnetic metals and some other magnets set the film's thinning and inner displacements and each slab's far face, which DFT holds as they are. r²SCAN+rVV10 in our DFT code (PAW, 480 eV, dipole correction) relaxed up to 6 Å on each side of the interface, and the same atoms of each slab alone, for up to three pairs of endings. The values are those of the pair with the highest work of separation less the cost of its two cuts, which is the potential's less what the bare slabs gain in DFT.", "check_against_measurements": {"summary": "The works were compared with published values for 30 pairs. The 6 pairs of solid elements, whose values rest on estimated surface energies, were 0.27 J/m² off (root mean square), but the 24 of a metal on a carbide, nitride or boride, mostly measured as liquid drops and then raised by 28% (the median by which the solid metals' calculated surface energies exceed their liquids' measured surface tensions), were 1.3 J/m² too high on average, and their differences hardly beat predicting none (1.15 against 1.26 J/m²). The work functions of 41 faces, nearly all of elements, were 0.31 eV off, and 0.11 eV too low on average. Works between other compounds, and the distance, are unchecked. About a fifth of the library was added after this comparison: most of its magnets, ordered alloys and semimetals, every crystal of over 24 atoms, and those with Pr, Nd or a noble gas.", "properties": {"work of separation": {"bar": "missed, with an error in a change of 1.18 J/m², against a bar of 0.45 and 1.44 for predicting no change", "least_change_taken_as_resolved": "1.45 J/m²"}, "contact potential": {"bar": "missed, with an error in a change of 0.41 eV, against a bar of 0.30 and 0.82 for predicting no change", "least_change_taken_as_resolved": "0.45 eV"}}}, "warnings": ["Nothing tests how far the two crystals would react in time, or whether this interface could be grown. Other faces, endings or oxygen contents can give very different values."], "substrate": {"formula": "YbHg", "space_group": "Pm-3m", "lattice_lengths_A": [3.637, 3.637, 3.637], "face": "(111)", "cells_in_the_ending": 1, "outer_planes_before_relaxing": "Yb, Hg at 1.0 Å, Yb at 2.1 Å", "on_the_relaxed_bare_face": "each element's outermost atom lies at a depth of 0.0 Å for Yb and 1.0 Å for Hg", "bare_work_function_eV": 2.71}, "film": {"formula": "HfMo2", "space_group": "Fd-3m", "lattice_lengths_A": [7.535, 7.535, 7.535], "face": "(111)", "cells_in_the_ending": 1, "outer_planes_before_relaxing": "Mo₃, Hf at 1.6 Å, Mo at 2.2 Å, Hf at 2.7 Å", "on_the_relaxed_bare_face": "each element's outermost atom lies at a depth of 0.0 Å for Mo and 1.6 Å for Hf", "note": "The lattice lengths are the unstrained crystal's, and the bare levels the strained film's.", "bare_work_function_eV": 4.97}, "fit": "1 cell of HfMo₂(111) on 1 of YbHg(111), with [01-1] along [10-1], in 22.9 Å² and 30 atoms; the film is strained by −3.5% and −3.5% in the plane and +3.0% along its normal", "values": {"work_of_separation_J_per_m2": 3.44, "shortest_distance_across_A": 2.99, "contact_potential_eV": 2.27}, "standard_errors": {"work_of_separation_J_per_m2": 0.05, "contact_potential_eV": 1.48, "shortest_distance_across_A": 0.04}, "definitions": {"work_of_separation_J_per_m2": "The energy to part the interface into two relaxed slabs, with the film still strained.", "shortest_distance_across_A": "The shortest distance between an atom of the substrate and one of the film.", "contact_potential_eV": "The film's work function less the substrate's, on the bare faces that join.", "standard_errors": "Rough allowances for tied endings, a field in a slab, charge in r²SCAN's bands or a semimetal's gap on the k-mesh. They aren't statistical, and leave out the method's own error."}, "search": ["the learned potential PET-MAD, with D3's dispersion, relaxed 96 placings of 6 pairs of endings, and has a work of separation of 3.01 J/m² for this one", "YbHg ends, before relaxing and in one cell of its face, in Yb, Hg at 1.0 Å, Yb at 2.1 Å", "HfMo₂ ends, before relaxing and in one cell of its face, in Mo₃, Hf at 1.6 Å, Mo at 2.2 Å, Hf at 2.7 Å", "the potential has no spin, and was given Ca in place of Yb"], "other_endings": ["in the same DFT with YbHg ending in Hg, Yb at 1.0 Å, Hg at 2.1 Å, which ranks 0.10 J/m² behind: contact potential +1.36 eV and work of separation 3.34 J/m², with a bare work function of 3.62 eV for YbHg and Mo–Hg nearest across (its joined cell's furthest atom, of Hg, moved 0.84 Å)", "in the same DFT with YbHg ending in Hg, Yb at 1.0 Å, Hg at 2.1 Å and HfMo₂ ending in Hf, Mo₃ at 1.6 Å, which ranks 0.34 J/m² behind: contact potential −0.70 eV and work of separation 3.39 J/m², with a bare work function of 3.62 eV for YbHg, a bare work function of 2.92 eV for HfMo₂ and Mo–Hg nearest across (its joined cell's furthest atom, of Yb, moved 0.28 Å)", "another pair of endings ties with the first, in this ranking or in the potential's alone, so its values could have come first"], "bonding": "shortest distance across 2.99 Å (Mo–Hg, the film's atom first); contacts within 1.17 times their covalent radii and 0.7 Å of both atoms' shortest: Mo–Hg 13.1 per nm² at 2.99 Å, Mo–Yb 26.2 per nm² at 3.12–3.15 Å, Hf–Yb 4.4 per nm² at 3.44 Å", "structure": {"cell_A": [[5.144, 0.0, 0.0], [-2.572, 4.455, 0.0], [0.0, 0.0, 38.4]], "symbols": "Hg Yb Hg Yb Hg Yb Hg Yb Hg Yb Hg Yb Hf Mo Hf Mo Mo Mo Hf Mo Hf Mo Mo Mo Hf Mo Hf Mo Mo Mo", "substrate_atoms": 12, "positions_from_the_learned_potential_A": [[-0.0, 2.97, 6.69], [2.57, 1.49, 7.63], [5.14, 0.0, 8.74], [-0.0, 2.97, 9.88], [2.57, 1.49, 10.88], [5.14, 0.0, 12.06], [0.0, 2.97, 13.11], [2.57, 1.48, 14.28], [2.57, 4.45, 15.19], [0.0, 2.98, 16.51], [2.57, 1.5, 17.56], [0.0, 0.01, 18.28], [0.0, 0.03, 31.71], [2.58, 1.51, 31.26], [0.0, 3.0, 30.7], [2.58, 2.99, 29.04], [3.86, 0.76, 29.04], [1.29, 0.77, 29.04], [0.0, 2.99, 27.37], [0.01, 0.02, 26.82], [2.58, 1.5, 26.28], [0.01, 1.5, 24.61], [-1.28, 3.73, 24.61], [1.3, 3.73, 24.61], [2.58, 1.51, 22.95], [0.01, 2.99, 22.43], [0.01, 0.02, 21.81], [2.58, 0.03, 20.15], [1.3, 2.24, 20.16], [-1.29, 2.24, 20.15]], "relaxed_positions_A": [[-0.0, 2.97, 6.69], [2.57, 1.49, 7.63], [5.14, 0.0, 8.74], [-0.0, 2.97, 9.88], [2.57, 1.49, 10.88], [5.14, 0.0, 12.06], [0.0, 2.97, 13.11], [2.58, 1.48, 14.23], [2.58, 4.46, 15.17], [0.01, 2.97, 16.47], [2.59, 1.49, 17.42], [0.02, 0.0, 18.23], [-0.01, 0.03, 31.65], [2.57, 1.51, 31.21], [-0.0, 3.0, 30.65], [2.57, 2.99, 28.99], [3.86, 0.76, 28.98], [1.29, 0.77, 28.98], [-0.0, 2.99, 27.31], [-0.0, 0.02, 26.77], [2.57, 1.5, 26.22], [0.01, 1.5, 24.53], [-1.28, 3.73, 24.52], [1.29, 3.73, 24.53], [2.58, 1.5, 22.82], [0.01, 2.98, 22.32], [0.0, 0.01, 21.67], [2.58, 0.02, 20.03], [1.31, 2.23, 20.02], [-1.29, 2.23, 20.03]], "largest_force_eV_per_A": 0.025}, "run_times": ["structure search with the learned potential PET-MAD and D3 (30 atoms): 122 s on 16 vCPUs (Intel Xeon).", "r²SCAN+rVV10 relaxation of a slab in our DFT code, 5 runs (12 to 30 atoms): 102 to 2,089 s each on 16 vCPUs (AMD EPYC, Intel Xeon).", "r²SCAN+rVV10 single point of a slab in our DFT code, 5 runs (12 to 30 atoms): 96 to 583 s each on 16 vCPUs (Intel Xeon).", "r²SCAN+rVV10 relaxation of a slab in our DFT code, 2 runs (18 atoms): 66 to 99 s each on 16 vCPUs (AMD EPYC, Intel Xeon).", "r²SCAN+rVV10 single point of a slab in our DFT code, 2 runs (18 atoms): 37 to 46 s each on 16 vCPUs (Intel Xeon)."]}